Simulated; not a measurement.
{"formula": "MgNi2As2", "space_group": "C2/m", "property": "relaxed structure and formation energy", "method": {"name": "r²SCAN", "program": "dft", "known_error": "On compounds other than oxides and halides in our tests, it missed measured formation enthalpies by 0.06 eV per atom and volumes by 1.6% on average. Its competing phases and elements may have used any of our builds. Put on one zero, their energies agreed within 0.13 meV per atom in nine of ten, but about one magnetic run in fifty ended in another state."}, "notes": ["A learned potential took the relaxation's first steps, and DFT finished it. No distortion of lower symmetry was looked for, except any that an order of spins or orbitals brings, so the crystal may be unstable against one.", "The hull is built from a list of measured and predicted phases of these elements, in the same method. Most of those were relaxed by a learned potential and then loosely by DFT, which in a few left the potential's cell as it was.", "In our tests the cohesive energies of 22 transition metals missed by 0.4 eV per atom on average, and a compound carries its elements' errors in proportion.", "The states at the Fermi level are averaged over about 0.1 eV.", "The formation energy is relative to hcp Mg, ferromagnetic fcc Ni and black As (not its usual form)."], "values": {"formation_energy_eV_per_atom": -0.34, "energy_above_hull_meV_per_atom": 121, "cohesive_energy_eV_per_atom": 3.69, "band_gap_eV": 0.0, "states_at_fermi_level_per_eV_per_atom": 0.42, "unenhanced_sommerfeld_coefficient_mJ_per_K2_per_mol_of_atoms": 1.0, "density_g_per_cm3": 6.3, "volume_Å3_per_atom": 15.37, "magnetic_order": "none", "dimensions_of_bonding": 3, "is_polar": false, "nearest_neighbours_Å": {"Ni–As": 2.32, "Mg–As": 2.86}, "neighbours": {"Mg": "10 As (4 at 2.86 to 2.95 and 6 at 3.37 to 3.47 Å) and 4 Ni at 2.88 Å [4 more Ni at 3.36 Å]", "Ni": "4 As (2 at 2.32 and 2 at 2.37 Å), 3 Ni (1 at 2.57 and 2 at 2.68 Å) and 2 Mg at 2.88 Å", "As": "4 Ni (2 at 2.32 and 2 at 2.37 Å), 1 As at 2.52 Å and 5 Mg (2 at 2.86 to 2.95 and 3 at 3.37 to 3.47 Å)"}, "lowest_mixture_of_other_formulas": [{"formula": "Ni11As8", "space_group": "P4_12_12", "share_of_atoms": 0.556, "formation_energy_eV_per_atom": -0.309, "structure_is_from": "the Materials Project"}, {"formula": "Mg3As2", "space_group": "Ia-3", "share_of_atoms": 0.333, "formation_energy_eV_per_atom": -0.794, "structure_is_from": "the Materials Project"}, {"formula": "Ni12As5", "space_group": "I4/m", "share_of_atoms": 0.111, "formation_energy_eV_per_atom": -0.224, "structure_is_by_analogy": true}], "energy_above_that_mixture_meV_per_atom": 121}, "structure": {"cell": {"a": 5.245, "b": 6.249, "c": 5.158, "beta": 114.62}, "sites": [["Mg", "2a", 0, 0, 0], ["Ni", "4h", 0, 0.2056, 0.5], ["As", "4i", 0.3994, 0, 0.7313]], "relaxed_in": "r²SCAN", "before_relaxation": {"source": "a calculated one from the Alexandria database", "space_group": "C2/m", "cell": {"a": 5.312, "b": 6.352, "c": 5.137, "beta": 113.51}, "sites": [["Mg", "2a", 0, 0, 0], ["Ni", "4h", 0, 0.2031, 0.5], ["As", "4i", 0.3978, 0, 0.7285]]}}, "notes_on_the_results": {"notes": ["Through its 10 As, Mg shares faces with 4 Mg and 8 Ni, edges with 12 Mg, and corners with 16 Ni. Through its 4 As, Ni shares faces with 4 Mg, edges with 4 Ni, and corners with 8 Mg and 4 Ni (Ni–As–Ni 121°).", "Another structure of this formula, one built by analogy with a form of CaNi₂As₂, in space group I4/mmm, lies 38 meV per atom above the crystal.", "No lower state came from starting with parallel or opposed spins."]}, "run_times": {"relaxation_and_ground_state": ["The learned potential PET-OMat, first guess at the structure, which DFT may not use (5 atoms): 14 s on 4 vCPUs (AMD EPYC).", "r²SCAN single point, 8 runs (5 atoms): from 9 s (480 k-points, light settings) to 23 s (480 k-points, spin-polarised, light settings) on 4 vCPUs (AMD EPYC), summing to 1.8 min.", "r²SCAN single point, 4 runs (10 atoms, 240 k-points, spin-polarised, light settings): 6 to 10 s each on 16 vCPUs (AMD EPYC), summing to 35 s.", "r²SCAN relaxation (5 atoms, 504 k-points, 6 steps): 8 s on 16 vCPUs (AMD EPYC).", "r²SCAN single point with band energies (5 atoms, 600 k-points, bands at 826 k-points): 10 s on 16 vCPUs (AMD EPYC).", "Together these used 22 vCPU-minutes."]}}